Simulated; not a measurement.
{"formula": "Sr2Co2As2N", "space_group": "C2/m", "property": "magnetic ordering temperature, exchange couplings and magnons", "method": {"name": "r²SCAN linear response, with a classical Monte Carlo", "program": "The DFT code and UppASD 6.0.2"}, "notes": ["The spins are turned slightly, with all the electrons free to relax, and the energy is mapped on E = −Σ J e·e over pairs of unit vectors, so a positive J favours parallel spins.", "The response is on a k-mesh of 378 points, with 152 empty bands and a smearing of 0.1 eV.", "The model leaves out anisotropy, which can hold a collinear order against a small gain.", "The Curie–Weiss temperature is much rougher than an ordering temperature, and can have the wrong sign where couplings compete.", "A coupling's neighbours are the number of such pairs that an atom of its first site has, on average.", "The remaining notes are on the crystal's structure and ground state.", "r²SCAN can give a metal moments that are too large, or that the real one lacks, and can choose the wrong order."], "caution": "Some of these results are doubtful; see the notes after them.", "structure": {"cell": {"a": 11.323, "b": 3.959, "c": 7.137, "beta": 124.13}, "sites": [["Sr", "4i", 0.4455, 0, 0.6996], ["Co", "4i", 0.1767, 0, 0.0673], ["As", "4i", 0.1886, 0, 0.7411], ["N", "2a", 0, 0, 0]], "relaxed_in": "r²SCAN", "starting_structure": "a calculated one from the Alexandria database"}, "values": {"neel_temperature_K": null, "mean_field_temperature_K": null, "curie_weiss_temperature_K": -721, "model_keeps_the_order": false, "magnon_bandwidth_meV": null, "mean_spins_with_what_they_induce_μB": {"Co": 1.79}, "chief_couplings": [{"pair": "Co–Co", "distance_Å": 3.06, "neighbours": 1, "spins": "parallel", "J_meV": 30.9}, {"pair": "Co–Co", "distance_Å": 3.06, "neighbours": 1, "spins": "opposed", "J_meV": -1.7}, {"pair": "Co–Co", "distance_Å": 3.55, "neighbours": 1, "spins": "opposed", "J_meV": -191.2}, {"pair": "Co–Co", "distance_Å": 3.96, "neighbours": 2, "spins": "opposed", "J_meV": -22.2}, {"pair": "Co–Co", "distance_Å": 5.32, "neighbours": 1, "spins": "parallel", "J_meV": -14.4}, {"pair": "Co–Co", "distance_Å": 5.32, "neighbours": 1, "spins": "parallel", "J_meV": -1.7}, {"pair": "Co–Co", "distance_Å": 6.0, "neighbours": 4, "spins": "half opposed", "J_meV": 10.1}, {"pair": "Co–Co", "distance_Å": 6.4, "neighbours": 1, "spins": "opposed", "J_meV": -8.0}]}, "ground_state": {"method": "r²SCAN", "program": "dft", "energy_above_hull_meV_per_atom": 0, "magnetic_order": "antiferromagnetic"}, "notes_on_the_results": {"notes": ["With all its spins parallel, the crystal lies 88 meV per spin above this order in r²SCAN, which is far less than in the model. So its spins don't follow the model, and none of these values can be relied on.", "In this calculation it is a metal.", "All of one atom's couplings add up to: Co +249 meV. In such a sum each counts as positive where it favours this order. The model fades them out between 7 and 14 Å, and each sum is of the faded ones, though the chief couplings are given whole. Pairs that the crystal's symmetry relates have different couplings in this order, which no Heisenberg model on a rigid lattice would give. One cause may be that the order strains the cell, so that the pairs' lengths differ from those listed by up to 0.14 Å. The couplings are therefore averaged, and then add up to: Co +221 meV. In the model, parallel spins lie 203 meV per spin above this order, with the structure held.", "Cooled in UppASD, the model ends in a spiral or canted state, 4.8 meV per spin below this order. That gain is 4.2% of the cooled state's energy. In that state the Co–Co pairs at 3.06 Å that are parallel in this order have a mean cosine of −0.59, and the Co–Co pairs at 6.00 Å that are opposed in this order have a mean cosine of +0.58. That is for the averaged couplings. With those that were calculated, a small turn lowers this order's energy.", "In a classical Monte Carlo (UppASD) the cooled state orders at 171 K, against 890 K in mean field. Since that state isn't the collinear order that was calculated, neither of its temperatures is given as a value. Couplings from small turns may not hold so far from the calculated order, so they suggest only that turning some spins would lower it.", "The remaining notes are on the crystal's structure and ground state.", "In its magnetic order, a distortion strains the crystal by up to 1.2% and shifts atoms by up to 0.08 Å, which is averaged out in the structure that is given."]}, "run_times": {"this_property": ["r²SCAN single point (14 atoms, 72 k-points, spin-polarised, light settings): 9 s on 16 vCPUs (AMD EPYC).", "r²SCAN single point with exchange couplings (14 atoms, 378 k-points, spin-polarised): 2.0 h on 16 vCPUs (AMD EPYC).", "UppASD, classical Heisenberg Monte Carlo temperature scan with the model's ground state (4 spins and 354 couplings per cell, supercells of some thousands of spins): 24 s on 16 vCPUs (AMD EPYC).", "Together these used 32 vCPU-hours."]}}